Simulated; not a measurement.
{"formula": "Rb2HgTe", "space_group": "Fm-3m", "property": "band gap under pressure", "method": {"name": "r²SCAN+rVV10, from cells of slightly less and more volume with the shape and atoms relaxed, at 0 K", "program": "dft", "known_error": "In our tests of r²SCAN on nine mostly stiff crystals without moments, the gap's dE/d ln V was on average 1.0 eV from the measured one and its dE/dP 7 meV per GPa, though a soft crystal's error per GPa can be many times that."}, "notes": ["The slopes leave out spin–orbit coupling, which can change them.", "The remaining notes are on the crystal's structure and ground state.", "The gap in r²SCAN+rVV10 is typically 20 to 30% too narrow, by our tests.", "With spin–orbit coupling a gap in r²SCAN+rVV10 is usually too narrow, so it needn't be nearer the real one than the gap without."], "caution": "Some of these results are doubtful; see the notes after them.", "structure": {"cell": {"a": 8.505}, "sites": [["Rb", "8c", 0.25, 0.25, 0.25], ["Hg", "4a", 0, 0, 0], ["Te", "4b", 0.5, 0.5, 0.5]], "relaxed_in": "r²SCAN+rVV10", "starting_structure": "a calculated one from the Alexandria database"}, "values": {"gap_slope_with_pressure_meV_per_GPa": -1.0, "gap_slope_with_log_volume_eV": 0.02, "least_direct_gap_slope_with_log_volume_eV": -1.23, "hydrostatic_bulk_modulus_GPa": 17.1}, "ground_state": {"method": "r²SCAN+rVV10", "program": "dft", "energy_above_hull_meV_per_atom": 6, "band_gap_eV": 2.33, "band_gap_with_spin_orbit_eV": 1.95, "magnetic_order": "none"}, "notes_on_the_results": {"notes": ["With 2% less and more volume (steps of 0.02 in ln V), and the shape and atoms relaxed, the pressure changes by +0.36 and −0.32 GPa, which is a bulk modulus of 17.1 GPa.", "The r²SCAN+rVV10 gap changes by −4 meV when squeezed and by −3 meV when stretched, so dE/d ln V is 0.02 eV and dE/dP is −1.0 meV per GPa. The two sides differ, so that slope is rough.", "The least direct gap changes by +25 meV when squeezed and by −24 meV when stretched, so its dE/d ln V is −1.23 eV and its dE/dP is 72.1 meV per GPa.", "A slope of under 1 eV in the volume is within the method's error, so even its sign is unsure."]}, "run_times": {"this_property": ["r²SCAN+rVV10 relaxation in a fixed cell, 3 runs (4 atoms, 6×6×6 k-mesh, 1 step): 4 s each on 4 vCPUs (AMD EPYC), summing to 12 s.", "r²SCAN+rVV10 single point with band energies, 3 runs (4 atoms, 4×4×4 k-mesh, bands at 23 k-points): 4 to 5 s each on 4 vCPUs (AMD EPYC), summing to 13 s.", "Together these used 1.7 vCPU-minutes."]}}